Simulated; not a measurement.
{"step": "CCHCHCC* → CHCHCC* + C*", "face": "Mo(111)", "about": "Part of a network of reactions for the thermal atomic layer deposition of Mo on itself. The slab was cut from the crystal at rev-vdW-DF2's lattice (a = 3.149 Å), and is 9.7 Å thick, with its lowest 50% of atoms held. In rev-vdW-DF2 its surface energy is 8% above that of the lowest face that was tried, (110). In rev-vdW-DF2's tests of this slab with Cl, CO and an adatom, a finer k-mesh than the energies' moved an energy of adsorption by up to 0.03 eV (1.5%), a wider cell (where the site was the same) by 0.010 eV (0.6%), and more held layers by 0.06 eV (3.7%), where the percentages are of those energies' mean size.", "method": "Plane-wave PAW DFT in our DFT code. rev-vdW-DF2 made the structures and vibrations, from starts that learned potentials proposed, and r²SCAN+rVV10, optB88-vdW and RPBE are single points on those structures. optB88-vdW is close kin to rev-vdW-DF2, so their agreement shows little, and RPBE has no dispersion, so it binds large fragments too weakly. A star marks what is adsorbed. Each fragment is alone in its cell on a clean face, where a film that grows is crowded and rough. Energies are electronic, with no zero-point energy unless they say so. The slab is Mo84, with its lowest 42 atoms held, in a cell of 1.20 nm² by 25 Å, with a dipole correction. Its k-mesh is 2×2 shifted for structures and 3×3 shifted for energies, which are extrapolated from a Gaussian smearing of 0.2 eV. Each energy had a search for lower electronic states. rev-vdW-DF2's also tested for a magnet, and the other methods have spin only where it found one. Wavenumbers are with the slab held still, so by the reduced mass the stretch of a bond to one of its atoms is too low, by up to about half where that atom is much the lighter. Reactants and products are each at their lowest found, and apart, from runs that aren't among those timed here. Atoms count as bonded within 1.22 times the sum of their covalent radii plus 0.1 Å, and hollows of different stacking aren't told apart.", "search": "The learned potential PET-MAD began 18 scans and 40 guesses with the bonds half made, and refined the lowest, which it also tried at 24 other places. Another learned potential climbed from 32 copies of the lowest tops. DFT tried 2 of the lowest paths, and a lower one may exist. Moves between sites and conformers are taken to be faster than the step. One calculator jumped between all these structures, which is the likely cause of any warning on its trajectory's energy.", "known_errors": ["Against 15 barriers of small molecules on Ru, Rh, Ir and NiAl, derived from measurements (three are those of functionals that match molecular beams, one of them RPBE), the mean absolute error was 0.41 eV (46% of the mean size) in rev-vdW-DF2, 0.50 (55%) in r²SCAN+rVV10, 0.35 (39%) in optB88-vdW and 0.16 (18%) in RPBE. On average rev-vdW-DF2 put the 7 from the gas 0.56 eV (77%) too low, the 5 splittings on the surface 0.29 eV (31%) too low and the 3 recombinations 0.28 eV (22%) too high. In rev-vdW-DF2, 29 differences between them of over 0.2 eV (0.87 on average) were 58% off, and 86% had the right sign. So rev-vdW-DF2 missed our pass mark (0.2 eV and 25%, with differences under 50% off and 85% right in sign). RPBE met it. Trends between faces are barely tested. No measured case had a halogen, a precursor or a large ligand, or was on Mo or a silicide.", "A random 162 steps were searched again on PET-MAD alone, about three times as hard and from another seed. In rev-vdW-DF2 its top was over 0.1 eV lower (about 14% of a typical barrier) in 24, and that much higher in 11. Only 10 of the lower ones were converged saddles that lead to the products, and those were at most 0.5 eV lower.", "As a test of the program alone, VASP made r²SCAN+rVV10 single points on the same structures for 1099 steps of smaller fragments without spin. Its barriers differed from our DFT code's by a mean 0.004 eV (0.6% of their mean size), and by at most 0.03."], "outcome": "The top is a saddle that was converged on DFT's forces, with a negative curvature along its mode. DFT relaxations from its two sides gave the structures before and after it. Those could stop at 0.05 eV/Å, so either may be a shelf and no true minimum.", "top_above_the_reactants_eV": {"rev-vdW-DF2": 1.24, "r²SCAN+rVV10": 1.22, "optB88-vdW": 1.3, "RPBE": 1.26, "range": "0.08 eV, 6% of their mean size (0.08 eV without RPBE)"}, "reaction_energy_eV": {"rev-vdW-DF2": 0.14, "r²SCAN+rVV10": 0.02, "optB88-vdW": 0.16, "RPBE": 0.11, "range": "0.14 eV, 130% of their mean size (0.14 eV without RPBE)", "signs": "too near zero to tell"}, "rates": {"about": "By transition-state theory, at kT/h over the highest in free energy of the top and the two sides, with no tunnelling, diffusion or count of equivalent paths. Where two fragments meet, a constant is per site, and is to be multiplied by both coverages. The adsorbate's atoms vibrate harmonically on a rigid slab, with imaginary modes and those under 50 cm⁻¹ raised to that, which understates the entropy of what is loosely bound.", "°C": [200, 300, 400], "forward": {"rev-vdW-DF2_zero_point_change_to_the_top_eV": -0.08, "rev-vdW-DF2_prefactor_over_the_top_at_300_°C_per_s": "8.4e+12", "log10_rate_constant_per_s": {"rev-vdW-DF2": [0.5, 2.7, 4.3], "r²SCAN+rVV10": [0.7, 2.9, 4.4], "optB88-vdW": [-0.1, 2.3, 3.9], "RPBE": [0.3, 2.6, 4.2], "range": [0.8, 0.6, 0.5], "range_without_RPBE": [0.8, 0.6, 0.5]}}, "backward": {"rev-vdW-DF2_zero_point_change_to_the_top_eV": -0.01, "rev-vdW-DF2_prefactor_over_the_top_at_300_°C_per_s": "5.1e+12", "log10_rate_constant_per_s": {"rev-vdW-DF2": [1.1, 3.2, 4.6], "r²SCAN+rVV10": [0.0, 2.2, 3.8], "optB88-vdW": [0.6, 2.8, 4.3], "RPBE": [0.5, 2.7, 4.2], "range": [1.1, 1.0, 0.8], "range_without_RPBE": [1.1, 1.0, 0.8]}}}, "in_rev-vdW-DF2": {"apart": {"CCHCHCC*": "C to 4 Mo (×3); C to 1 Mo (×2)", "C*": "C to 4 Mo", "CHCHCC*": "C to 4 Mo (×2); C to 1 Mo; C to 3 Mo"}, "along_the_path": {"before": {"eV_against_the_top_on_the_structures_mesh": -0.08, "parting_C5–C7_Å": 1.53, "bonded": "C to 4 Mo (×3); C to 1 Mo; C to 2 Mo"}, "top": {"eV_against_the_top_on_the_structures_mesh": 0.0, "parting_C5–C7_Å": 1.8, "bonded": "C to 4 Mo (×3); C to 1 Mo; C to 2 Mo"}, "after": {"eV_against_the_top_on_the_structures_mesh": -0.56, "parting_C5–C7_Å": 2.82, "bonded": "C to 4 Mo (×3); C to 1 Mo; C to 3 Mo"}}, "at_the_top": {"bonds_to_the_slab_Å": {"C1–Mo(s)": [2.08, 2.18, 2.18, 2.23], "C2–Mo(s)": [2.27, 2.37, 2.4, 2.64], "C3–Mo(s)": [2.15], "C5–Mo(s)": [2.24, 2.35], "C7–Mo(s)": [2.11, 2.12, 2.13, 2.22]}, "own_bonds_Å": {"C1–C2": 1.44, "C2–C3": 1.47, "C3–H4": 1.1, "C3–C5": 1.49, "C5–H6": 1.1, "C5–C7": 1.8}, "bader_charge_e": -2.89, "bader_charges_e": {"C1": -0.92, "C2": -0.51, "C3": -0.2, "H4": 0.04, "C5": -0.34, "H6": 0.05, "C7": -1.0}, "work_function_eV": {"clean": 4.27, "with_it": 4.16}, "d_band_centre_of_the_bonded_atoms_when_clean_eV": -0.17, "largest_move_of_a_slab_atom_Å": 0.23, "wavenumbers_cm-1": "230i 241 287 298 354 421 448 453 481 508 553 641 732 827 923 979 1100 1155 1236 2983 3003", "structure_Å": "C1 0.00 0.00 0.44; C2 1.36 0.34 0.77; C3 2.11 -0.58 1.63; H4 2.45 -0.25 2.62; C5 1.97 -2.04 1.36; H6 1.97 -2.66 2.27; C7 3.27 -2.96 0.52; Mo(s) 1.05 -0.22 -1.52; Mo(s) -1.69 0.31 -0.72; Mo(s) -0.67 -2.05 0.09; Mo(s) 0.17 2.14 0.07; Mo(s) 2.72 1.74 -0.65; Mo(s) 3.60 -0.89 0.11; Mo(s) 1.61 -2.68 -0.76; Mo(s) 4.39 -3.14 -1.39; Mo(s) 2.81 -4.99 0.10"}}, "run_times": ["a search for a fragment's poses with the learned potential PET-MAD (91 atoms): 357 s on 16 vCPUs (AMD EPYC).", "a search for a step's saddles with the learned potential PET-MAD (91 atoms): 326 s on 16 vCPUs (Intel Xeon).", "rev-vdW-DF2 search for a saddle and its ends in our DFT code, with the learned potential PET-MAD choosing the steps (91 atoms): 734 s on 16 vCPUs (AMD EPYC).", "rev-vdW-DF2 relaxation of a slab in our DFT code (84 atoms): 71 s on 16 vCPUs (Intel Xeon).", "rev-vdW-DF2 single point on a slab in our DFT code, with a search for lower electronic states, 3 runs (84 to 91 atoms): 55 to 1,364 s each on 16 vCPUs (AMD EPYC, Intel Xeon).", "r²SCAN+rVV10 single point on a slab in our DFT code, with a search for lower electronic states, 2 runs (84 to 91 atoms): 183 to 739 s each on 16 vCPUs (AMD EPYC, Intel Xeon).", "optB88-vdW single point on a slab in our DFT code, with a search for lower electronic states, 2 runs (84 to 91 atoms): 81 to 235 s each on 16 vCPUs (Intel Xeon).", "RPBE single point on a slab in our DFT code, with a search for lower electronic states, 2 runs (84 to 91 atoms): 156 to 168 s each on 16 vCPUs (AMD EPYC, Intel Xeon).", "searches for saddles and their ends with a learned potential, and not DFT (91 atoms): 24 s on one shared H100.", "rev-vdW-DF2 force constants of an adsorbate by finite differences in our DFT code, 2 runs (91 atoms): 1,044 to 1,476 s each on 16 vCPUs (Intel Xeon)."]}